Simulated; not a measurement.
{"material": "amorphous Sb₄₄Se₅₆", "nominal_atomic_percent": {"Sb": 44.0, "Se": 56.0}, "how_its_cells_were_made": "A learned potential (a NEP) cooled 6 melts of about 100 atoms (starting temperature 1200 K) at 0.7 K/ps, under 0.3 GPa, and another, PET-MAD, annealed them. VASP, in r²SCAN+rVV10 without spin, then relaxed each glass's atoms and volume at 0 K. The melts were cooled under a load, which was chosen to bring six trial glasses near their measured densities. So fast a quench leaves more disorder than a real glass has, and the composition may really crystallise or unmix.", "cell": "Number 3 of 6. One cell's values scatter about the glass's.", "atoms_in_the_cell": {"Sb": 44, "Se": 56}, "structure": {"method": "A learned potential's quench, last relaxed in r²SCAN+rVV10 by our DFT code.", "cubic_cell_side_angstrom": 14.554, "positions_angstrom": {"Sb": [[9.75, 6.88, 2.22], [2.2, 0.41, 9.83], [5.87, 1.14, 0.7], [8.78, 12.62, 1.8], [8.65, 7.47, 9.6], [12.87, 4.07, 0.71], [8.71, 10.59, 7.17], [3.01, 2.5, 14.39], [13.9, 13.21, 12.68], [1.9, 10.07, 11.92], [4.84, 5.46, 2.86], [3.8, 4.68, 11.52], [12.12, 14.22, 4.71], [10.34, 0.08, 0.47], [0.9, 6.54, 13.11], [2.59, 13.8, 1.93], [6.4, 9.05, 0.9], [1.83, 7.47, 5.07], [13.37, 4.83, 6.59], [7.99, 3.65, 9.95], [4.99, 1.3, 10.15], [12.32, 8.21, 13.91], [13.4, 6.76, 8.78], [6.08, 9.67, 4.86], [12.46, 10.53, 8.69], [0.9, 3.52, 3.52], [11.37, 1.93, 11.97], [5.89, 10.26, 11.66], [8.58, 4.57, 7.19], [2.04, 2.19, 7.49], [2.8, 7.4, 2.31], [5.22, 12.34, 8.13], [8.18, 13.38, 12.12], [8.18, 5.6, 12.98], [6.61, 1.42, 4.46], [9.52, 9.7, 11.3], [0.45, 11.48, 5.62], [11.64, 8.42, 4.69], [5.29, 6.32, 6.53], [13.36, 11.56, 1.64], [13.34, 0.51, 8.96], [3.24, 0.01, 5.87], [9.18, 0.76, 7.23], [10.03, 2.12, 2.54]], "Se": [[7.95, 0.99, 13.64], [12.25, 11.55, 13.81], [0.83, 5.23, 8.17], [5.5, 3.41, 12.91], [5.67, 0.37, 7.78], [1.04, 13.8, 4.38], [12.7, 2.81, 9.89], [7.54, 2.94, 2.53], [14.34, 9.0, 7.71], [6.65, 6.84, 11.18], [0.95, 9.88, 3.76], [2.59, 12.89, 8.17], [4.47, 3.71, 9.21], [14.29, 5.94, 4.37], [12.92, 5.93, 12.68], [10.7, 8.86, 7.27], [9.55, 14.1, 4.4], [4.58, 9.74, 2.7], [9.71, 9.4, 3.26], [12.43, 11.64, 5.05], [5.44, 12.21, 5.52], [6.65, 6.71, 4.31], [1.62, 4.99, 1.49], [12.93, 2.94, 3.15], [14.21, 1.56, 6.69], [3.86, 9.99, 10.1], [12.67, 14.05, 2.0], [5.7, 12.92, 11.46], [11.34, 13.92, 7.57], [1.79, 3.02, 12.11], [4.14, 8.78, 6.31], [10.26, 4.03, 0.64], [5.97, 6.51, 0.59], [10.52, 6.09, 4.66], [6.98, 8.97, 8.21], [13.3, 1.93, 13.73], [0.4, 8.69, 14.44], [3.79, 14.51, 13.92], [9.35, 11.66, 9.43], [1.16, 12.06, 0.55], [6.43, 13.66, 2.26], [4.53, 9.85, 13.81], [12.31, 7.15, 1.76], [1.24, 7.81, 10.86], [6.41, 3.38, 6.38], [0.22, 11.73, 10.65], [10.0, 4.95, 11.1], [9.0, 1.28, 9.86], [11.76, 13.93, 11.28], [9.41, 7.79, 13.69], [12.03, 9.1, 10.8], [3.34, 5.07, 5.42], [1.12, 1.35, 1.45], [4.15, 1.71, 3.7], [10.38, 2.91, 6.44], [8.25, 11.54, 13.96]]}}, "density": {"method": "The volume that VASP's r²SCAN+rVV10 gave after the learned potential's quench.", "known_error": "It was about 4% under the measured density in 32 chalcogenide glasses and films.", "g_per_cm3": 5.27}, "thermal_conductivity": {"method": "Calculated by the harmonic theory of Allen and Feldman, in r²SCAN+rVV10 without spin, by our plane-wave PAW DFT code. That relaxed the cell's atoms again at its volume, to 0.003 eV/Å, and found its force constants by perturbation theory, at 300 eV and Γ. They were interpolated to 4×4×4 wavevectors, with the long-ranged forces of the Born charges. A mode's diffusivity sums its couplings to the others by the heat flux, and we gave that sum's delta function a Gaussian's standard deviation of 0.32 meV, which is four spacings of the lower half of the modes. The modes have Bose–Einstein statistics, and the structure is frozen at every temperature. Anharmonicity, the long free paths of sound waves, any electrons' heat and a film's interfaces are left out.", "known_error": "It usually reads low, and it failed its check on changes. For about 35 chalcogenide glasses and films at room temperature, it gave a median of about 0.75 of the measured value, and 0.6 to 1.15 for eight in ten. Most bulk selenides read about 0.7, as did Ge₂Sb₂Te₅, the best-measured film, while one laboratory's films and two Te-rich glasses mostly read high. It followed the changes among bulk Ge–Ga–Se glasses, but among like tellurides it did worse than assuming none. Other temperatures are unchecked, and many such glasses soften or crystallise below 600 K.", "at_300_k_w_per_m_k": 0.171, "along_x_y_and_z_at_300_k_w_per_m_k": [0.167, 0.156, 0.189], "by_temperature_w_per_m_k": {"100 K": 0.152, "150 K": 0.163, "200 K": 0.167, "250 K": 0.169, "300 K": 0.171, "400 K": 0.172, "500 K": 0.172, "600 K": 0.173}}, "dielectric_response": {"method": "Perturbation theory in r²SCAN+rVV10 by our DFT code, on one shifted k-point, with the ions' part from the harmonic modes at Γ. One soft mode can dominate that part in a cell.", "known_error": "These weren't checked against measurements, and defect levels in a quenched cell's gap can inflate them. In 99 chalcogenide cells the electronic constant was a median 6% above that of a method in VASP, and the static one 9%. In this cell, the program warned that the k-points may be too few for this response.", "electronic_dielectric_constant": 11.3, "static_dielectric_constant": 31.2, "mean_born_charges_e": {"Sb": 2.84, "Se": -2.23}}, "run_times": ["r²SCAN+rVV10 relaxation, perturbation theory with a field and Allen–Feldman sums in our DFT code (100 atoms): 1,114 s on 16 vCPUs (AMD EPYC)."]}